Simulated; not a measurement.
{"formula": "LaCo2Al2B", "space_group": "P4/mmm", "property": "optical response and colour of a metal", "method": {"name": "r²SCAN", "program": "dft", "known_error": "In our tests on 21 metals, its reflectance near 633 nm missed the measured one by 4 percentage points in the median, but by 19 to 28 in copper, TiN and AuAl₂, and in an earlier test by 38 in VN."}, "notes": ["The spectrum is that of independent particles, without local fields or spin–orbit coupling. The free electrons' damping isn't calculated, but taken as 0.1 eV. The transitions between bands are smeared by 0.1 eV, and their lifetimes, which would smooth peaks and dips, are left out.", "A reflectance is a flat surface's at normal incidence, and the colour is that of its mirror reflection in daylight. They and ε are means over polarisations. The film is free-standing and has that mean ε, and the sunlight is AM1.5G. The sphere is far smaller than the wavelength, and a value for a range is a mean over photon energy.", "These are the figures of the magnetic order that is given, and can change much with that order. The plasma energy and colour can be far off if the moments are false. r²SCAN misplaces the f levels of La, so the transitions from or to them are unreliable.", "The lowest plasmon is taken as the first energy at which ε₁ rises through zero with an ε₂ under 2, or under 5 if that zero is sharp. The strongest peak of energy loss can lie far higher. Over 8 eV ε₁ often grazes zero, so the plasmon can be many eV wide, and another zero could have counted. Its energy hasn't been tested against measurement.", "The remaining notes are on the crystal's structure and ground state.", "r²SCAN puts the magnetic metals Cr, Fe and Co too low in energy beside many of their compounds, so one that has been made can seem unstable, most of all where that element is among its competing phases.", "r²SCAN can give a metal moments that are too large, or that the real one lacks, and can choose the wrong order."], "caution": "The crystal's structure or ground state is in some doubt; see the notes after the results.", "structure": {"cell": {"a": 4, "c": 5.732}, "sites": [["La", "1a", 0, 0, 0], ["Co", "2e", 0, 0.5, 0.5], ["Al", "2h", 0.5, 0.5, 0.2591], ["B", "1b", 0, 0, 0.5]], "relaxed_in": "r²SCAN", "starting_structure": "a calculated one from the Alexandria database"}, "values": {"unscreened_plasma_energy_of_free_electrons_eV": 3.55, "least_unscreened_plasma_energy_over_polarisations_eV": 3.27, "polarisation_of_plasmon_and_onset": "across c", "lowest_plasmon_eV": 14.83, "interband_onset_eV": null, "reflectance_percent": {"450 nm": 41, "550 nm": 46, "633 nm": 44, "650 nm": 43}, "permittivity_at_633_nm": {"ε1": 5.7, "ε2": 13}, "interband_ε2": {"0.5 eV": 36, "0.75 eV": 28, "1 eV": 18, "1.25 eV": 20, "1.5 eV": 16, "2 eV": 13, "3 eV": 13, "5 eV": 8.0}, "colour_CIELAB": {"L*": 73, "a*": -2, "b*": 4, "C*": 5}, "sunlight_absorbed_by_an_opaque_piece_percent": 51, "daylight_through_a_10_nm_film_percent": 30, "width_of_hyperbolic_range_eV": 0.0, "absorption_of_a_small_sphere_in_water_um2_per_um3": {"400 to 700 nm": 15, "700 to 1350 nm": 7.3}, "mean_interband_ε2_from_800_to_2500_nm": 23}, "ground_state": {"method": "r²SCAN", "program": "dft", "energy_above_hull_meV_per_atom": 104, "magnetic_order": "ferromagnetic", "kind_of_order_is_decided_in_this_method": false}, "notes_on_the_results": {"notes": ["The free electrons' plasma energy is 3.55 eV (3.7 across c and 3.3 along c). The plasmon is given for light polarised across c, where the crystal conducts best. That polarisation's ε₁ first rises through zero at 1.04 eV, but with an ε₂ of 22 that is too damped to count as a plasmon. The lowest zero that is sharp, or has little loss, is the plasmon at 14.83 eV.", "For light polarised across c, the ε₂ of the transitions between bands is already over 1 at 0.3 eV, the lowest energy that is looked at, so no onset is given. A clear window, in which it stays under 1 just above the plasmon, is looked for only where the plasmon lies under 5 eV.", "At 633 nm, depending on the polarisation, it reflects 45% across c and 41% along c, a contrast of 4 points.", "The absorption of a small sphere of it in water has no strong, clear peak between 0.5 and 5 eV, but rises to 58 μm² per μm³ by 5 eV. The sphere's plasmon needs ε₁ near −3.5 and a small ε₂.", "From 4.41 eV to 6.03 eV, ε₁ is negative for one polarisation and positive for another, and that is the widest of several such stretches. But to count as hyperbolic it has to be larger in size than ε₂ in both, and no such range is 0.05 eV wide. Within that stretch it comes nearest at 5.04 eV, where ε is 0.80 + 8.5i across c and −2.0 + 7.1i along c.", "The remaining notes are on the crystal's structure and ground state.", "The magnetic order is undecided, since the lowest states are too close to rank with confidence."]}, "run_times": {"this_property": ["r²SCAN single point with independent-particle optics (6 atoms, 1,176 k-points, 294-point k-mesh for the optics, 80 bands, k·p interpolation between the k-points, spin-polarised): 2.4 min on 4 vCPUs (Intel Xeon)."]}}